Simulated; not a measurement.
{"formula": "Ni2GeSi", "space_group": "Pmc2_1", "property": "phonon-limited electrical resistivity", "method": {"name": "Harmonic phonons and their coupling to the electrons by linear response in r²SCAN, without spin–orbit coupling, and then the Boltzmann equation, whose result our own script scales to the converged plasma energy", "program": "dft", "known_error": "In our tests it gave 0.35 to 1.6 times the measured resistivities of 37 compounds, and typically 0.85 times."}, "notes": ["Ge and Si are ordered here on sites with like surroundings, over which a real sample may mix them at random. The resistivity is the ordered model's. Scattering by disorder is left out, and can far outweigh the phonons', so the disordered alloy's may be many times higher.", "The mesh of phonons stands for a supercell 11 Å wide. The electrons' smearing of 0.4 eV, with which the phonons were calculated, can hide a weak charge-density wave. For the sums over the Fermi surface, the phonons and their coupling were interpolated onto a much denser mesh.", "The resistivity that is given without an axis is the inverse of the conductivity's mean over directions, the mean free path is a mean too, and the plasma energy a root mean square.", "In our tests on 20 superconductors, λ in r²SCAN was typically 1.5 times the value inferred from experiment."], "caution": "Some of these results are doubtful; see the notes after them.", "structure": {"cell": {"a": 3.388, "b": 5.701, "c": 5.218}, "sites": [["Ni", "2a", 0, 0.057, 0], ["Ni", "2b", 0.5, 0.4369, 0.0117], ["Ge", "2a", 0, 0.3334, 0.3251], ["Si", "2b", 0.5, 0.1645, 0.6952]], "relaxed_in": "r²SCAN", "starting_structure": "a calculated one from the Open Quantum Materials Database"}, "values": {"resistivity_300K_microohm_cm": 10, "resistivity_by_axis_300K_microohm_cm": {"a": 9.8, "b": 11, "c": 9.6}, "resistivity_rise_300K_percent_per_K": 0.38, "resistivity_77K_microohm_cm": 1.3, "resistivity_of_8nm_wire_along_best_of_three_axes_300K_microohm_cm": 17, "current_weighted_mean_free_path_300K_nm": 14, "drude_lifetime_300K_fs": 18, "electronic_thermal_conductivity_by_wiedemann_franz_300K_W_per_m_K": 74, "plasma_energy_eV": 5.3, "plasma_energy_by_axis_eV": {"a": 5.5, "b": 4.8, "c": 5.5}, "root_mean_square_fermi_speed_1e6_m_per_s": 0.72, "states_of_both_spins_at_fermi_level_per_eV_per_atom": 0.26, "electron_phonon_coupling_lambda": 0.22, "transport_electron_phonon_coupling": 0.26, "phonon_energy_below_which_half_of_the_transport_coupling_lies_meV": 20, "phonon_energy_below_which_half_of_the_resistivity_at_77K_lies_meV": 16}, "ground_state": {"method": "r²SCAN", "program": "dft", "energy_above_hull_meV_per_atom": 47, "magnetic_order": "none"}, "notes_on_the_results": {"notes": ["In μΩ cm, the resistivity is 1207 times the transport coupling, λ_tr, over the square of the plasma energy in eV, times 0.93 for how fully 300 K excites the phonons, and times 0.96 for the rest: the current favours the states that scatter least, and the bands change within kT of the Fermi level. The rise with temperature and the value at 77 K are by Ziman's formula, which at 77 K lay 10 to 80% above the full Boltzmann equation in our tests.", "The wire is a square one along c, the best of three directions at right angles, whose walls scatter every electron diffusely. Wires in other directions may differ: in our two tests on cubic metals, they gave up to 7% more in NiAl, and about twice as much in ReO₃.", "The mean free path isn't scaled to the converged plasma energy, and its convergence with the mesh for the Fermi surface wasn't checked. With an eighth of the points on the mesh for the Fermi surface, the resistivity comes out within 1%, and the wire's differs by under 1%. The full mesh's density of states is within 3% of the converged one. The phonons' own mesh wasn't refined. At q = (0, 0, 0.5), q = (0, 0.5, 0), q = (0, 0.5, 0.5), q = (0.5, 0, 0), q = (0.5, 0, 0.5) and q = (0.5, 0.5, 0.5) in the reciprocal axes of the cell that is given, where a distortion would double the primitive cell, the phonons are merely interpolated, so an instability there could be missed.", "The remaining notes are on the crystal's structure and ground state.", "Another structure of this formula, one from OQMD in space group Pmn2_1, lies 11 meV per atom below the crystal."]}, "run_times": {"this_property": ["r²SCAN single point, 2 runs (8 atoms): 6 s (90 k-points) and 20 s (840 k-points) on 4 vCPUs (AMD EPYC).", "r²SCAN relaxation (8 atoms, 400 k-points, 5 steps): 12 s on 16 vCPUs (AMD EPYC).", "r²SCAN DFPT electron–phonon coupling with its ground state, Boltzmann resistivity and Eliashberg equations (8 atoms, 486 k-points, 18-point q-mesh, 9,216-point fine k- and q-mesh): 30 min on 60 vCPUs (Intel Xeon).", "Together these used 30 vCPU-hours."]}}